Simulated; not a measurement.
{"formula": "C12H8BrF3N2O3", "space_group": "P-1", "property": "relaxed structure and formation energy", "method": {"name": "r²SCAN+rVV10", "program": "dft", "known_error": "On molecular and organic crystals with hydrogen in our tests, none with a Hubbard U, it put 14 formation energies 0.1 eV per atom below their measured enthalpies, and made volumes 5% too small, on average. Its competing phases and elements may have used any of our builds. Put on one zero, their energies agreed within 0.13 meV per atom in nine of ten, but about one magnetic run in fifty ended in another state."}, "notes": ["The hull is built from a list of measured and predicted phases of these elements, in the same method. Most of those were relaxed by a learned potential and then loosely by DFT, which in a few left the potential's cell as it was.", "The formation energy leaves out zero-point energy, which matters with so much hydrogen.", "The cohesive energy is relative to free atoms, and not to free molecules.", "An organic compound can lie far above the hull and still keep, since its bonds change only over high barriers.", "The groups are judged by their atoms' distances, and leave out bonds to metals.", "A label such as C1 counts that element's sites, in the structure's order.", "The formation energy is relative to graphite, H₂ molecules, O₂ molecules, N₂ molecules, solid Br₂ and F₂ molecules.", "Our list of phases has no other structure of this formula, so none was compared.", "In a crystal of molecules, the gap in r²SCAN+rVV10 was typically 35 to 45% narrower than by G₀W₀ in our tests."], "structure": {"cell": {"a": 6.659, "b": 9.276, "c": 10.258, "alpha": 102.37, "beta": 91.35, "gamma": 104.09}, "sites": [["C", "2i", 0.0171, 0.4158, 0.1623], ["C", "2i", 0.1399, 0.7361, 0.8604], ["C", "2i", 0.2141, 0.9168, 0.2705], ["C", "2i", 0.2282, 0.9241, 0.5235], ["C", "2i", 0.2349, 0.9558, 0.0362], ["C", "2i", 0.2377, 0.9818, 0.4073], ["C", "2i", 0.2489, 0.014, 0.1846], ["C", "2i", 0.2714, 0.0451, 0.6345], ["C", "2i", 0.3067, 0.1808, 0.5884], ["C", "2i", 0.3177, 0.2278, 0.3554], ["C", "2i", 0.3516, 0.3363, 0.6606], ["C", "2i", 0.3864, 0.365, 0.815], ["H", "2i", 0.0292, 0.5104, 0.8957], ["H", "2i", 0.0293, 0.4725, 0.2682], ["H", "2i", 0.0894, 0.8125, 0.8073], ["H", "2i", 0.1688, 0.3999, 0.1353], ["H", "2i", 0.1731, 0.7943, 0.2347], ["H", "2i", 0.294, 0.7267, 0.8319], ["H", "2i", 0.2772, 0.0388, 0.7388], ["H", "2i", 0.3598, 0.35, 0.3939], ["O", "2i", 0.159, 0.8053, 0.0024], ["O", "2i", 0.2857, 0.0372, 0.9583], ["O", "2i", 0.3645, 0.4467, 0.6109], ["N", "2i", 0.2864, 0.1399, 0.4488], ["N", "2i", 0.3019, 0.1685, 0.228], ["Br", "2i", 0.1748, 0.7154, 0.5194], ["F", "2i", 0.2143, 0.2995, 0.8674], ["F", "2i", 0.4358, 0.514, 0.8694], ["F", "2i", 0.4588, 0.692, 0.1494]], "relaxed_in": "r²SCAN+rVV10", "before_relaxation": {"source": "a measured one from the Crystallography Open Database", "space_group": "P-1", "cell": {"a": 6.793, "b": 9.519, "c": 10.322, "alpha": 102.64, "beta": 91.76, "gamma": 104.11}, "sites": [["C", "2i", 0.0162, 0.4091, 0.1619], ["C", "2i", 0.1384, 0.7387, 0.8592], ["C", "2i", 0.2168, 0.9198, 0.2669], ["C", "2i", 0.2273, 0.9288, 0.5192], ["C", "2i", 0.2345, 0.9557, 0.0335], ["C", "2i", 0.2413, 0.9847, 0.4043], ["C", "2i", 0.2523, 0.0131, 0.1816], ["C", "2i", 0.2714, 0.0484, 0.6303], ["C", "2i", 0.3111, 0.1792, 0.5843], ["C", "2i", 0.3274, 0.2246, 0.3517], ["C", "2i", 0.3585, 0.3329, 0.6563], ["C", "2i", 0.3883, 0.3629, 0.8097], ["H", "2i", 0.0302, 0.5295, 0.8912], ["H", "2i", 0.0322, 0.46, 0.2565], ["H", "2i", 0.0921, 0.8023, 0.807], ["H", "2i", 0.1473, 0.3931, 0.1342], ["H", "2i", 0.1769, 0.8147, 0.2343], ["H", "2i", 0.2708, 0.7241, 0.8298], ["H", "2i", 0.2741, 0.0421, 0.7209], ["H", "2i", 0.3649, 0.3301, 0.3815], ["O", "2i", 0.1597, 0.8087, 0.0006], ["O", "2i", 0.2823, 0.0339, 0.9562], ["O", "2i", 0.3741, 0.4391, 0.606], ["N", "2i", 0.2932, 0.1388, 0.4454], ["N", "2i", 0.3098, 0.1659, 0.2251], ["Br", "2i", 0.167, 0.7253, 0.5145], ["F", "2i", 0.2183, 0.3006, 0.8593], ["F", "2i", 0.4376, 0.5078, 0.8629], ["F", "2i", 0.4634, 0.6927, 0.152]]}}, "values": {"formation_energy_eV_per_atom": -0.417, "energy_above_hull_meV_per_atom": 308, "cohesive_energy_eV_per_atom": 5.02, "band_gap_eV": 2.39, "gap_is_direct": false, "least_direct_gap_eV": 2.42, "density_g_per_cm3": 2.03, "volume_Å3_per_atom": 10.32, "magnetic_order": "none", "covalent_groups_of_non_metals_per_formula_unit": {"C12H8BrF3N2O3": 1}, "dimensions_of_bonding": 0, "is_polar": false, "nearest_neighbours_Å": {"C–H": 1.08, "C–O": 1.21, "C–N": 1.3, "C–F": 1.33, "C–C": 1.38, "C–Br": 1.87}, "neighbours": {"C1": "3 H at 1.09 Å and 1 C at 1.50 Å", "C2": "2 H at 1.09 Å (109° apart), 1 O at 1.45 Å and 1 C at 1.50 Å (O–C–C 108°)", "C3 and C8": "1 H at 1.08 Å and 2 C at 1.38 to 1.41 Å (C–C–C 108 to 118°)", "C4": "2 C at 1.39 and 1.40 Å (109° apart) and 1 Br at 1.87 Å", "C5": "2 O at 1.21 and 1.33 Å (125° apart) and 1 C at 1.49 Å", "C6, C7 and C9": "1 N at 1.36 to 1.39 Å and 2 C at 1.38 to 1.49 Å", "C10": "1 H at 1.08 Å and 2 N at 1.30 and 1.37 Å (N–C–N 122°)", "C11": "1 O at 1.22 Å and 2 C at 1.43 and 1.55 Å", "C12": "3 F (1 at 1.33 and 2 at 1.34 Å) and 1 C at 1.55 Å", "H1, H2, H3, H4, H5, H6, H7 and H8": "1 C at 1.08 to 1.09 Å", "O1": "2 C at 1.33 and 1.45 Å (116° apart)", "O2 and O3": "1 C at 1.21 to 1.22 Å", "N1": "3 C (1 at 1.37 and 2 at 1.39 Å)", "N2": "2 C at 1.30 and 1.36 Å (119° apart)", "Br": "1 C at 1.87 Å", "F1, F2 and F3": "1 C at 1.33 to 1.34 Å"}, "lowest_mixture_of_other_formulas": [{"formula": "C", "share_of_atoms": 0.362}, {"formula": "NH4(HF)3F", "space_group": "R3c", "share_of_atoms": 0.31, "formation_energy_eV_per_atom": -1.365, "structure_is_from": "the Materials Project"}, {"formula": "CO2", "space_group": "Pa-3", "share_of_atoms": 0.155, "formation_energy_eV_per_atom": -1.384, "structure_is_from": "the Materials Project"}, {"formula": "NH4Br", "space_group": "P-43m", "share_of_atoms": 0.11, "formation_energy_eV_per_atom": -0.6, "structure_is_from": "the Materials Project"}, {"formula": "NH4Br3", "space_group": "Pnma", "share_of_atoms": 0.043, "formation_energy_eV_per_atom": -0.467, "structure_is_by_analogy": true}, {"formula": "N2", "space_group": "P4_2/mnm", "share_of_atoms": 0.019, "formation_energy_eV_per_atom": -0.047, "structure_is_from": "the Materials Project"}], "energy_above_that_mixture_meV_per_atom": 308}, "measured": ["Measured at 120 K: a = 6.793 Å, b = 9.519 Å, c = 10.322 Å, α = 102.64°, β = 91.76° and γ = 104.11° (Baumann et al., Organic & biomolecular chemistry, 2015; COD 7154350). The relaxed volume is 4.9% smaller. In the measured cell, the relaxed fractional coordinates put every atom but H within 0.14 Å of its measured place, and every H within 0.22 Å. A measured place of H is often rough, above all where it was found with X-rays, which hardly see H and put it too near the atom that it is bonded to."], "notes_on_the_results": {"notes": ["DFT reaches this structure both by itself and after a learned potential has taken the relaxation's first steps. No distortion of lower symmetry was looked for, except any that an order of spins or orbitals brings, so the crystal may be unstable against one.", "The strongest bonds, judged by their lengths, form separate C₁₂H₈O₃N₂BrF₃ groups, and the shortest contact between those is H–H at 2.22 Å. Between atoms other than H it is F–F at 2.88 Å.", "No moments survive from a start with parallel spins.", "The band gap is indirect, from a point near k = (0.38, −0.62, 0.28) to the zone-boundary point k = (0, 0.5, 0). The least direct gap lies at a point near k = (0.19, −0.56, 0.05). Here k is in the reciprocal axes of the conventional cell."]}, "run_times": {"relaxation_and_ground_state": ["The learned potential PET-MAD, first guess at the structure, which DFT may not use (58 atoms): 61 s on 4 vCPUs (AMD EPYC).", "r²SCAN+rVV10 single point, 2 runs (58 atoms, spin-polarised): 18 s (16 k-points) and 19 s (18 k-points) on 16 vCPUs (Intel Xeon).", "r²SCAN+rVV10 relaxation, 4 runs (58 atoms): from 15 s (16 k-points, 2 steps) to 55 s (18 k-points, 16 steps) on 16 vCPUs, summing to 1.9 min.", "r²SCAN+rVV10 single point with band energies, 3 runs (58 atoms, 16 k-points): from 12 s (bands at 15 k-points) to 38 s (bands at 38 k-points) on 16 vCPUs (Intel Xeon), summing to 88 s.", "Together these used 68 vCPU-minutes."]}}